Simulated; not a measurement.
{"formula": "LaRhSn", "space_group": "P-62m", "property": "electron–phonon coupling and superconductivity", "method": {"name": "Harmonic phonons and their coupling to the electrons by linear response in r²SCAN, without spin–orbit coupling, and then the isotropic Eliashberg equations, with an assumed μ* of 0.13, the conventional value (arXiv:cond-mat/9604124), which we take at the phonons' root mean square energy", "program": "dft", "known_error": "In our tests on 39 superconductors it gave 0.3 to 5.5 times the measured transition temperature, and typically 1.3 times, on 20 its λ was typically 1.5 times the value inferred from experiment, and a few metals that hardly superconduct, or don't, got transitions of up to 12 K."}, "notes": ["The mesh of phonons stands for a supercell 13 Å wide. The electrons' smearing of 0.4 eV, with which the phonons were calculated, can hide a weak charge-density wave. For the sums over the Fermi surface, the phonons and their coupling were interpolated onto a much denser mesh.", "Our own script gets the gap at 0 K, which is Δ and not 2Δ, from the isotropic transition by Mitrović's fit, the coherence length from that gap, and the penetration depth from λ and the plasma energy, as means over directions for a crystal without defects."], "caution": "Some of these results are doubtful; see the notes after them.", "structure": {"cell": {"a": 7.514, "c": 4.239}, "sites": [["La", "3f", 0.417, 0, 0], ["Rh", "1a", 0, 0, 0], ["Rh", "2d", "1/3", "2/3", 0.5], ["Sn", "3g", 0.7557, 0, 0.5]], "relaxed_in": "r²SCAN", "starting_structure": "a calculated one from the Materials Project"}, "values": {"electron_phonon_coupling_lambda": 0.99, "lambda_by_the_element_that_moves": {"La": 0.35, "Rh": 0.37, "Sn": 0.27}, "three_lowest_branches_share_of_lambda_percent": 21, "most_strongly_coupled_share_of_the_zone_that_gives_half_of_lambda_percent": 35, "superconducting_temperature_K": 7.2, "superconducting_temperature_at_other_mu_star_K": {"0.10": 8.6, "0.16": 5.8}, "superconducting_temperature_anisotropic_K": 7.8, "superconducting_temperature_by_mcmillans_formula_K": 7.3, "superconducting_temperature_by_allen_and_dynes_formula_K": 7.6, "superconducting_gap_meV": 1.2, "gap_spread_percent": 35, "london_penetration_depth_nm": 100, "coherence_length_nm": 22, "sommerfeld_coefficient_with_phonon_enhancement_mJ_per_K2_per_mol_of_formula_units": 14, "states_of_both_spins_at_fermi_level_per_eV_per_atom": 1.01, "plasma_energy_eV": 2.7, "root_mean_square_fermi_speed_1e6_m_per_s": 0.25, "coupling_weighted_logarithmic_mean_phonon_energy_meV": 11, "coupling_weighted_root_mean_square_phonon_energy_meV": 12, "lambda_times_mean_square_phonon_energy_meV2": 140, "phonon_energy_below_which_half_of_lambda_lies_meV": 11, "highest_phonon_energy_meV": 24}, "measured": ["The measured electron–phonon coupling is 0.47, by McMillan's formula with μ* = 0.1, from the critical temperature, on a single crystal (Nie et al., arXiv:2301.01467, 2023).", "The measured superconducting critical temperature is 1.9 K, from the heat capacity, on a single crystal (Nie et al., arXiv:2301.01467, 2023).", "The measured Sommerfeld coefficient is 11.15 mJ/K² per mole of formula units, from the heat capacity, on a single crystal (Nie et al., arXiv:2301.01467, 2023).", "The coupling isn't measured directly. It is fitted to a tunnelling spectrum, or worked out from the critical temperature with an assumed Coulomb repulsion.", "A measured coefficient includes the enhancement of the electrons' mass by phonons and by spin fluctuations.", "Measured: Sommerfeld coefficient 3.72 mJ/(K² mol of atoms) (from the heat capacity, on a single crystal).", "Measured: Sommerfeld coefficient 2.93 mJ/(K²·mol of atoms) (ZrNiAl type, single crystal, fit over 2-15 K, specific heat).", "Measured: electron–phonon coupling constant 0.57 (single crystal, by McMillan's formula, McMillan formula with mu* = 0.15).", "Measured: electron–phonon coupling constant 0.47 (single crystal, by McMillan's formula, McMillan formula with mu* = 0.10).", "Measured: superconducting temperature 2 K (ZrNiAl type, polycrystal, resistivity)."], "ground_state": {"method": "r²SCAN", "program": "dft", "energy_above_hull_meV_per_atom": 0, "magnetic_order": "none"}, "notes_on_the_results": {"notes": ["The density of states is averaged over much less than 0.1 eV, and a mean over that range differs from it.", "The anisotropic transition temperature is from equations that let the gap vary over the Fermi surface, and follow the density of states away from the Fermi level. At a quarter of that temperature, the middle 90% of the states at the Fermi level have gaps of 1.05 to 1.50 meV, a spread of 35% of their mean.", "With an eighth of the points on the mesh for the Fermi surface, λ comes out within 1%, and the transition 0.1 K lower. The full mesh's density of states is within 3% of the converged one. The phonons' own mesh wasn't refined. At q = (0, 0, 0.5) and q = (0.5, 0, 0.5) in the reciprocal axes of the cell that is given, where a distortion would double the primitive cell, the phonons are merely interpolated, so an instability there could be missed.", "The Fermi level lies on a narrow peak, where the density of states is 61% above its mean over about 0.2 eV either way. The smeared phonons don't feel that peak, and scattering would wash it out, so λ may be too high. Spin fluctuations are left out, and if they are strong here they would lower the transition, or remove it."]}, "run_times": {"this_property": ["r²SCAN single point (9 atoms, 54 k-points): 5 s on 4 vCPUs (Intel Xeon 6975P-C).", "r²SCAN single point (9 atoms, 588 k-points): 8 s on 16 vCPUs (AMD EPYC).", "r²SCAN relaxation (9 atoms, 225 k-points, 2 steps): 19 s on 4 vCPUs (AMD EPYC).", "r²SCAN DFPT electron–phonon coupling with its ground state, Boltzmann resistivity and Eliashberg equations (9 atoms, 324 k-points, 12-point q-mesh, 6,144-point fine k- and q-mesh): 10 min on 60 vCPUs (Intel Xeon).", "Together these used 10 vCPU-hours."]}}